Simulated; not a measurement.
{"formula": "Rb2SnTeS5", "space_group": "Cmc2_1", "property": "Bader charges", "method": {"name": "r²SCAN+rVV10, with Bader's analysis of the density", "program": "our DFT code", "known_error": "In our tests on over 100 crystals, our DFT code's and VASP's mean charges of an element differed by 0.01 e in the median, and by about 0.3 e at most, in perchlorates, where our DFT code's match a calculation with all the electrons."}, "notes": ["Sites are numbered by element in the order of the structure's list, and are given only where an element's atoms differ by 0.05 e or more.", "A Bader charge is not an oxidation state: in a salt it's usually smaller, and in an alloy it also counts how the atoms share the space.", "Our own script averages the atoms' charges, and gives any maximum of the density on a bond between two like atoms of a non-metal or metalloid to those atoms.", "The values leave out spin–orbit coupling.", "The remaining notes are on the crystal's structure and ground state.", "The gap in r²SCAN+rVV10 is typically 20 to 30% too narrow, by our tests."], "values": {"mean_charges_e": {"Rb": 0.82, "Sn": 1.55, "Te": 1.26, "S": -0.89}, "charges_of_unlike_sites_e": {"S1": -0.89, "S2": -0.83, "S3": -0.87, "S4": -0.84, "S5": -1.01}, "mean_basin_volumes_Å3": {"Rb": 27.1, "Sn": 18.9, "Te": 21.3, "S": 33.6}}, "structure": {"cell": {"a": 3.926, "b": 19.258, "c": 13.883}, "sites": [["Rb", "4a", 0, 0.109, 0], ["Rb", "4a", 0, 0.136, 0.371], ["Sn", "4a", 0, 0.438, 0.2458], ["Te", "4a", 0, 0.2221, 0.6487], ["S", "4a", 0, 0.0455, 0.6378], ["S", "4a", 0, 0.2784, 0.0248], ["S", "4a", 0, 0.3157, 0.2915], ["S", "4a", 0, 0.339, 0.683], ["S", "4a", 0, 0.5021, 0.3862]], "relaxed_in": "r²SCAN+rVV10", "starting_structure": "a calculated one from the Alexandria database"}, "ground_state": {"method": "r²SCAN+rVV10", "program": "our DFT code", "energy_above_hull_meV_per_atom": 34, "magnetic_order": "none"}, "run_times": {"this_property": ["Our DFT code, r²SCAN+rVV10 single point with Bader charges (18 atoms, 80 k-points): 28 s on 16 vCPUs (Intel Xeon)."]}}